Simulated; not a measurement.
{"formula": "Sr2CuAg2", "space_group": "C2/m", "property": "optical response and colour of a metal", "method": {"name": "r²SCAN", "program": "dft", "known_error": "In our tests on 21 metals, its reflectance near 633 nm missed the measured one by 4 percentage points in the median, but by 19 to 28 in copper, TiN and AuAl₂, and in an earlier test by 38 in VN."}, "notes": ["The spectrum is that of independent particles, without local fields or spin–orbit coupling. The free electrons' damping isn't calculated, but taken as 0.1 eV. The transitions between bands are smeared by 0.1 eV, and their lifetimes, which would smooth peaks and dips, are left out.", "A reflectance is a flat surface's at normal incidence, and the colour is that of its mirror reflection in daylight. They and ε are means over polarisations. The film is free-standing and has that mean ε, and the sunlight is AM1.5G. The sphere is far smaller than the wavelength, and a value for a range is a mean over photon energy.", "r²SCAN puts the filled d bands of Cu and Ag too high, so any transitions from them begin too low, in a true metal by some tenths of an eV.", "The lowest plasmon is taken as the first energy at which ε₁ rises through zero with an ε₂ under 2, or under 5 if that zero is sharp. The strongest peak of energy loss can lie far higher."], "structure": {"cell": {"a": 11.578, "b": 4.469, "c": 11.877, "beta": 117.23}, "sites": [["Sr", "4i", 0.0884, 0, 0.3887], ["Sr", "4i", 0.3062, 0, 0.8578], ["Cu", "4i", 0.4166, 0, 0.1786], ["Ag", "4i", 0.0515, 0, 0.9152], ["Ag", "4i", 0.3785, 0, 0.3814]], "relaxed_in": "r²SCAN", "starting_structure": "a calculated one from the Alexandria database"}, "values": {"unscreened_plasma_energy_of_free_electrons_eV": 3.63, "least_unscreened_plasma_energy_over_polarisations_eV": 3.3, "polarisation_of_plasmon_and_onset": "in the direction in which the crystal conducts best", "lowest_plasmon_eV": 7.89, "interband_onset_eV": null, "reflectance_percent": {"450 nm": 58, "550 nm": 60, "633 nm": 60, "650 nm": 62}, "permittivity_at_633_nm": {"ε1": -7.1, "ε2": 9.7}, "interband_ε2": {"0.5 eV": 67, "0.75 eV": 40, "1 eV": 26, "1.25 eV": 20, "1.5 eV": 15, "2 eV": 9.6, "3 eV": 4.6, "5 eV": 2.1}, "plasmonic_quality_−ε1/ε2_at_633_nm": 0.73, "colour_CIELAB": {"L*": 81, "a*": -1, "b*": 2, "C*": 2}, "sunlight_absorbed_by_an_opaque_piece_percent": 36, "daylight_through_a_10_nm_film_percent": 40, "width_of_hyperbolic_range_eV": 0.0, "absorption_of_a_small_sphere_in_water_um2_per_um3": {"400 to 700 nm": 35, "700 to 1350 nm": 6.9}, "mean_interband_ε2_from_800_to_2500_nm": 32}, "ground_state": {"method": "r²SCAN", "program": "dft", "energy_above_hull_meV_per_atom": 41, "magnetic_order": "none"}, "notes_on_the_results": {"notes": ["The free electrons' plasma energy is 3.63 eV (4.1 at 11° from c, 3.5 along b and 3.3 at 16° from a). The plasmon is given for light polarised in the direction in which the crystal conducts best. That polarisation's ε₁ first rises through zero at 5.03 eV, but with an ε₂ of 2.0 that is too damped to count as a plasmon. With such a loss a zero counts only if its width is under a fifth of its energy, and this one's width is 3.41 eV. The lowest zero that is sharp, or has little loss, is the plasmon at 7.89 eV.", "Up to 8 eV, the mean ε₂ of the transitions between bands has a local peak of 2.6 at 5.9 eV. For light polarised in the direction in which the crystal conducts best, the ε₂ of the transitions between bands is already over 1 at 0.3 eV, the lowest energy that is looked at, so no onset is given. A clear window, in which it stays under 1 just above the plasmon, is looked for only where the plasmon lies under 5 eV.", "At 633 nm, by axis, ε is −11 + 10i along b, −8.0 + 9.9i at 9° from c and −2.1 + 9.0i nearly perpendicular to the bc plane. Depending on the polarisation, the reflectance runs from 47 to 70%, a contrast of 24 points by the unrounded values.", "Between 0.5 and 5 eV, a small sphere of it in water absorbs with its most prominent peak at 3.92 eV, where its cross-section for each volume is 113 μm² per μm³ and ε is −2.1 + 2.5i for the polarisation that absorbs most. The sphere's plasmon needs ε₁ near −3.5 and a small ε₂.", "From 5.85 eV to 6.57 eV, ε₁ is negative for one polarisation and positive for another, and that is the widest of several such stretches. But to count as hyperbolic it has to be larger in size than ε₂ in both, and no such range is 0.05 eV wide. Within that stretch it comes nearest at 6.32 eV, where ε is −0.27 + 2.3i at 29° from c and 0.33 + 2.9i at 56° from a."]}, "run_times": {"this_property": ["r²SCAN single point with independent-particle optics (10 atoms, 240 k-points, 173 bands, k·p interpolation between the k-points): 61 s on 16 vCPUs (AMD EPYC)."]}}